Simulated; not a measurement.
{"formula": "Mg5Se4S", "space_group": "Immm", "property": "point defect", "of": {"defect": "interstitial Mg"}, "method": {"name": "HSE06 supercell at one k-point, with the atoms held where r²SCAN left them after a search in PBEsol, and corrected for its size", "program": "VASP 6.6.1, with our DFT code for the band gap and the permittivities, and pydefect 0.10.1 for the correction"}, "notes": ["Charges from +2 to −2 were calculated, in a supercell of 60 atoms whose images lie 11.5 Å apart. There, at one mean-value k-point, away from Γ, VASP relaxed 13 defect structures with PBEsol, and then, with r²SCAN, the best at each charge that the defect held. A relaxation stops, often at its first step in the second functional, once it is predicted to gain under 4 meV more in the first or 8 meV in the second, and that gain is counted. One that runs out of steps may have up to 50 meV left. The size correction (after Kumagai and Oba) uses a static permittivity of 16.7 to 18.6 by axis.", "Only its likeliest places were calculated, so a lower one may have been missed. Only the nearest neighbours are listed, so longer bonds may be left out.", "The remaining notes are on the crystal's structure and ground state.", "The gap in r²SCAN is typically 20 to 30% too narrow, by our tests."], "caution": "Some of these results are doubtful; see the notes after them.", "values": {"host_band_gap_eV": 2.69, "stable_charges": null, "transition_levels": [{"charges": "+2/+1", "above_valence_band_eV": null, "below_conduction_band_eV": null}, {"charges": "+1/0", "above_valence_band_eV": null, "below_conduction_band_eV": null}]}, "structure": {"cell": {"a": 3.83, "b": 5.422, "c": 19.167}, "sites": [["Mg", "2a", 0, 0, 0], ["Mg", "4i", 0, 0, 0.2016], ["Mg", "4i", 0, 0, 0.4055], ["Se", "4j", 0.5, 0, 0.0991], ["Se", "4j", 0.5, 0, 0.302], ["S", "2d", 0.5, 0, 0.5]], "relaxed_in": "r²SCAN", "starting_structure": "a calculated one from the Alexandria database"}, "ground_state": {"method": "r²SCAN", "program": "our DFT code", "energy_above_hull_meV_per_atom": 17, "magnetic_order": "none"}, "notes_on_the_results": {"notes": ["VASP then ran HSE06 on three of the defect's structures and on the perfect cell, with the atoms held. Those are the states that were stable in r²SCAN or might become so, and the hybrid hasn't tested any other charge. The valence-band top is the perfect cell's highest level, moved by r²SCAN's step from its k-point to the true top, and the gap of 2.7 eV is HSE06's by our DFT code.", "As the Fermi level rises through the gap, the defect's charge seems to go from +2 to +1, then 0. (+2/+1) isn't settled: at a charge of +1, the study in r²SCAN, with self-interaction taken out, traps its electron, and the hybrid binds it less than that study does, and by under 0.6 eV if at all, on a structure from that study. (+1/0) isn't settled: at a charge of +1, the study in r²SCAN, with self-interaction taken out, traps its electron, and the hybrid binds it less than that study does, and by under 0.6 eV if at all, on a structure from that study. It isn't known whether the defect can turn negative.", "Counting from the valence-band top, the study from r²SCAN's energies, in the same gap, has (+2/+1) at 2.18 eV; (+1/0) not settled. That study's energy at a charge of +1 isn't plain r²SCAN's, whose self-interaction tends to spread a carrier. The trapped electron's energy is taken from its orbital, as calculated in the same structure without that carrier. Not all of that study's levels are settled.", "At a charge of +2, it has 1 S at 2.31 Å, 3 Se at 2.42 Å and 1 Mg at 2.81 Å.", "With self-interaction taken out, the study in r²SCAN traps an electron 0.51 eV from the conduction-band bottom, at a charge of +1. Methods can differ by half an eV or more on such a carrier, even on one structure.", "These further numbers aren't settled. A state at a charge of +1 isn't counted, since a carrier is bound less than in r²SCAN with its self-interaction taken out. If it is counted, then by HSE06's own states, at +2 and +1, (+2/+1) lies 0.21 eV below the conduction-band bottom.", "HSE06 often makes so wide a gap too narrow, by a few tenths of an eV or, in the widest, by over 2 eV, so levels may lie further from one edge or both than is given, and one just inside the true gap may be missed."], "on_the_method": {"known_error": "This sort of defect wasn't checked systematically, but donors' levels deeper than 0.1 eV were 0.3 eV from measured ones on average, and anion vacancies' 0.5 eV."}}, "run_times": {"this_property": ["Our DFT code, r²SCAN single point (10 atoms, 48 k-points): 8 s on 4 vCPUs (AMD EPYC).", "Our DFT code, HSE06 single point with band energies (10 atoms, 64 k-points, bands at 1 k-point): 61 s on 16 vCPUs (AMD EPYC).", "Our DFT code, r²SCAN single point with band energies (10 atoms, 144 k-points, bands at 4 k-points): 11 s on 4 vCPUs (AMD EPYC).", "Our DFT code, r²SCAN DFPT Γ-point phonons, permittivity and Born charges with their ground state (10 atoms, 80 k-points, further k-points of its own for the field's response): 34 s on 16 vCPUs (AMD EPYC).", "pydefect, finite-size charge corrections, 24 runs: 2 to 3 s each on 4 vCPUs, summing to 54 s.", "Its runs, timed or not, include those on the perfect crystal, and the semilocal search for the defect's structures."]}}